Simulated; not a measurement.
{"formula": "La3Co2O9", "space_group": "Cc", "property": "magnetic ground state among collinear orders", "method": {"name": "r²SCAN+U (U = 2.3 eV on Co)", "program": "dft", "known_error": "On oxides and halides with a U in our tests, it told rightly whether a magnet has a net moment or is an antiferromagnet in 158 of 184, missed measured ordered moments by 0.3 μB on average, and gave an order to 10 of 11 that really have none. Its competing phases and elements may have used any of our builds. Put on one zero, their energies agreed within 0.13 meV per atom in nine of ten, but about one magnetic run in fifty ended in another state."}, "notes": ["The moments are spins alone, and a site's is that within a sphere whose radius is about 0.4 of its atom's shortest bond.", "A label such as Co2 counts that element's sites, in the structure's order.", "In our tests on oxides, the gap in r²SCAN with a U missed measured ones by 0.5 eV on average, and was about as often too wide as too narrow.", "With a U, an order of the d orbitals can distort a crystal far more than it really does."], "caution": "Some of these results are doubtful; see the notes after them.", "values": {"magnetic_order": "antiferromagnetic", "kind_of_order_is_decided_in_this_method": true, "net_moment_μB_per_formula_unit": 0.0, "site_moments_μB": {"Co2": [0.93, -0.93], "Co1": [1.35, -1.35], "O4": [0.24, -0.24], "O3": [0.04, -0.04], "O9": [0.04, -0.04], "O2": [0.05, -0.05]}, "list_of_orders": [{"order": "the ground state's order (spins opposed in none of the Co1–Co2 pairs at 2.51 Å, all at 4.09 Å, half at 5.32 Å and none at 5.35 Å)", "energy_meV_per_magnetic_atom": -3.2}, {"order": "spins opposed in none of the Co1–Co2 pairs at 2.51 Å, all at 4.09 Å, all at 5.32 Å and all at 5.35 Å", "energy_meV_per_magnetic_atom": -2.5}, {"order": "parallel spins", "energy_meV_per_magnetic_atom": 0}, {"order": "spins opposed in half of the Co1–Co2 pairs at 2.51 Å, half at 4.09 Å, half at 5.32 Å and half at 5.35 Å", "energy_meV_per_magnetic_atom": 0.5}, {"order": "spins opposed in all of the Co1–Co2 pairs at 2.51 Å, all at 4.09 Å, all at 5.32 Å and all at 5.35 Å", "energy_meV_per_magnetic_atom": 1.4}]}, "structure": {"cell": {"a": 10.362, "b": 9.241, "c": 6.837, "beta": 98.22}, "sites": [["La", "4a", 0, 0.076, 0], ["La", "4a", 0.1566, 0.4135, 0.8117], ["La", "4a", 0.3346, 0.0865, 0.6613], ["Co", "4a", 0.2332, 0.2516, 0.2544], ["Co", "4a", 0.4219, 0.2517, 0.0612], ["O", "4a", 0.0727, 0.164, 0.6724], ["O", "4a", 0.0833, 0.3304, 0.1374], ["O", "4a", 0.1695, 0.0786, 0.3167], ["O", "4a", 0.2481, 0.3336, 0.4814], ["O", "4a", 0.2512, 0.1711, 0.0005], ["O", "4a", 0.3246, 0.4099, 0.1531], ["O", "4a", 0.3993, 0.3367, 0.8201], ["O", "4a", 0.4049, 0.1716, 0.3165], ["O", "4a", 0.488, 0.0776, 0.9944]], "relaxed_in": "r²SCAN+U (U = 2.3 eV on Co)", "starting_structure": "a calculated one from the Alexandria database"}, "ground_state": {"method": "r²SCAN+U", "program": "dft", "energy_above_hull_meV_per_atom": 96}, "notes_on_the_results": {"notes": ["By their coarse meshes of k-points, the list's energies can be several meV off.", "The crystal's relaxation began in space group R-3c with 28 atoms in the primitive cell, and didn't keep that symmetry.", "Spins are parallel out to 2.51 Å, and opposed in all of the Co1–Co2 pairs at 4.09 Å and in none at 5.30 Å. The spins form (100) layers 1.9 to 3.2 Å apart, two up and two down.", "This is the lowest state found from 17 collinear starts. The list's distances and energies, per Co, are from rougher runs with fewer k-points, on the structure relaxed from parallel spins. With the two compared states relaxed and with the full k-points, this state lies 5.5 meV per Co below parallel spins. The list leaves out further states, from +0.6 up.", "The electrons with a U may settle in several states, and this is the lowest that a search found in this cell. The orbitals with a U have less symmetry than the starting structure, and the atoms were free to follow."]}}